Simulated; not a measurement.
{"formula": "Fe4Te3Se", "space_group": "Imm2", "property": "Bader charges", "method": {"name": "r²SCAN+rVV10, with Bader's analysis of the density", "program": "our DFT code", "known_error": "In our tests on over 100 crystals, our DFT code's and VASP's mean charges of an element differed by 0.01 e in the median, and by about 0.3 e at most, in perchlorates, where our DFT code's match a calculation with all the electrons."}, "notes": ["Sites are numbered by element in the order of the structure's list, and are given only where an element's atoms differ by 0.05 e or more.", "A Bader charge is not an oxidation state: in a salt it's usually smaller, and in an alloy it also counts how the atoms share the space.", "Our own script averages the atoms' charges, and gives any maximum of the density on a bond between two like atoms of a non-metal or metalloid to those atoms.", "Electrons between the atoms, as in an electride, count as an atom's unless the density has a maximum there.", "The values leave out spin–orbit coupling.", "The remaining notes are on the crystal's structure and ground state.", "In square sheets of Fe in tetrahedra, r²SCAN gives moments that are too large, and often a gap. Real crystals with such sheets are mostly metals, with smaller moments or, as in FeSe and LiFeAs, no magnetic order.", "r²SCAN+rVV10 can give a metal moments that are too large, or that the real one lacks, and can choose the wrong order."], "values": {"mean_charges_e": {"Fe": 0.57, "Te": -0.51, "Se": -0.74}, "charges_of_unlike_sites_e": {"Te1": -0.49, "Te2": -0.57, "Te3": -0.47}, "mean_basin_volumes_Å3": {"Fe": 13.4, "Te": 36.0, "Se": 29.7}}, "structure": {"cell": {"a": 5.498, "b": 5.521, "c": 12.603}, "sites": [["Fe", "8e", 0.2334, 0.2309, 0], ["Te", "2a", 0, 0, 0.1545], ["Te", "2a", 0, 0, 0.6295], ["Te", "2b", 0, 0.5, 0.8635], ["Se", "2b", 0, 0.5, 0.3841]], "relaxed_in": "r²SCAN+rVV10", "starting_structure": "a calculated one from the Materials Project"}, "ground_state": {"method": "r²SCAN+rVV10", "program": "our DFT code", "energy_above_hull_meV_per_atom": 0, "magnetic_order": "antiferromagnetic"}, "notes_on_the_results": {"notes": ["The remaining notes are on the crystal's structure and ground state.", "The crystal's relaxation began in space group I4mm with 8 atoms in the primitive cell, and didn't keep that symmetry."]}, "run_times": {"this_property": ["Our DFT code, r²SCAN+rVV10 single point with Bader charges (16 atoms, 256 k-points, spin-polarised): 3.9 min on 16 vCPUs (Intel Xeon)."]}}